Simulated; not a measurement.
{"formula": "YAuSi", "space_group": "Immm", "property": "plasma frequency and Fermi velocity", "method": {"name": "r²SCAN", "program": "The DFT code and BoltzTraP2 26.3.1", "known_error": "In our tests on 28 metals, its plasma frequencies missed the measured ones by 13% in the median and were mostly too high, most of all in the magnets Fe and FeSn, at 1.7 and 2.6 times the measured."}, "notes": ["BoltzTraP2 interpolated the bands from 698 irreducible k-points. The sums over the Fermi surface are at 300 K, without spin–orbit coupling. The plasma frequency is Drude's, unscreened. All electrons are taken to have one mean free path λ, which isn't calculated. Correlations that make electrons heavier are left out."], "caution": "The crystal's structure or ground state is in some doubt; see the notes after the results.", "structure": {"cell": {"a": 4.252, "b": 7.463, "c": 7.792}, "sites": [["Y", "4i", 0, 0, 0.2615], ["Au", "4g", 0, 0.3156, 0], ["Si", "4h", 0, 0.3435, 0.5]], "relaxed_in": "r²SCAN", "starting_structure": "a calculated one from the Alexandria database"}, "values": {"plasma_frequency_eV": 3.11, "rms_fermi_velocity_1e5_m_per_s": 4.47, "resistivity_times_mean_free_path_1e-16_ohm_m2": 26.1, "lowest_plasma_frequency_eV": 2.79, "highest_plasma_frequency_eV": 3.37, "resistivity_times_mean_free_path_along_best_axis_1e-16_ohm_m2": 18.9, "resistivity_times_mean_free_path_along_worst_axis_1e-16_ohm_m2": 39.6}, "ground_state": {"method": "r²SCAN", "program": "dft", "energy_above_hull_meV_per_atom": 28, "magnetic_order": "none"}, "notes_on_the_results": {"notes": ["The plasma frequency is 3.37 eV along c, 3.14 along b and 2.79 along a, with a root mean square of 3.11. On their own k-mesh, these sums have 0.38 states per eV and atom at the Fermi level.", "The resistivity times λ is 18.9 × 10⁻¹⁶ Ω m² along c, 27.4 along b and 39.6 along a, with a harmonic mean of 26.1.", "The remaining notes are on the crystal's structure and ground state.", "The crystal lies 28 meV per atom above another structure of this formula, a measured one (COD 1510299) in space group P6_3mc."]}, "run_times": {"this_property": ["r²SCAN single point with band energies (6 atoms, 360 k-points, bands at 106 k-points): 10 s on 4 vCPUs (Intel Xeon).", "r²SCAN single point with band energies, 4 runs (6 atoms, 360 k-points): from 8 s (bands at 317 k-points) to 31 s (bands at 320 k-points) on 16 vCPUs (Intel Xeon), summing to 68 s.", "BoltzTraP2, band interpolation and Boltzmann transport, 3 runs (6 atoms, 5 bands): from 5 s (106 irreducible k-points) to 7 s (698 irreducible k-points) on 4 vCPUs (AMD EPYC), summing to 17 s.", "Together these used 20 vCPU-minutes."]}}